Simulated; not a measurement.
{"formula": "PuRhIrGe2", "space_group": "I-4m2", "property": "electric field gradients and quadrupole couplings", "method": {"name": "r²SCAN", "program": "dft", "known_error": "These runs use the DFT code's usual PAW data, as the ground state did."}, "notes": ["The gradients are for atoms at rest. Vzz is the tensor's principal value of largest size. A coupling is the size of eQVzz/h, for the isotope's tabulated quadrupole moment Q (Stone, IAEA, INDC(NDS)-0833, 2021).", "Spin–orbit coupling is left out, which can move the gradients at and beside Pu and Ir. In our tests it moved some heavy elements' by next to nothing, and Bi's in Bi₂Se₃ by over half.", "The gradients are those of the magnetic state, whose order, uneven filling of the orbitals or slight distortion can give a site a gradient or an asymmetry that the structure's symmetry forbids. Where it makes a site's atoms differ, the largest is given. An NQR line leaves out the hyperfine field of that order, which would split it.", "The remaining notes are on the crystal's structure and ground state.", "A partly filled 5f shell has several states in r²SCAN, and a calculation can end in one that is up to 0.1 eV per atom above the lowest, with another gap and another ranking of the magnetic orders. In our tests, r²SCAN's volumes for metals with moments on plutonium ran from 6% too small to 10% too large.", "The ground state's moments on plutonium are the spins alone, without the orbital moments that spin–orbit coupling brings. The real moments on plutonium, and their order, may be quite different, and in many such metals they vanish.", "DFT can miss strong correlation in the 5f bands of plutonium, so the real states at the Fermi level may be quite different.", "r²SCAN can give a metal moments that are too large, or that the real one lacks, and can choose the wrong order."], "caution": "Some of these results are doubtful; see the notes after them.", "values": {"sites": {"Pu": {"Vzz_1e21_V_per_m2": null}, "Rh": {"Vzz_1e21_V_per_m2": -1.99, "asymmetry": 0.17}, "Ir": {"Vzz_1e21_V_per_m2": -3.45, "asymmetry": 0.06, "Vzz_axis": "along c", "isotope": "191Ir", "quadrupole_coupling_size_MHz": 68.1, "highest_NQR_line_MHz": 34.1}, "Ge": {"Vzz_1e21_V_per_m2": 4.79, "asymmetry": 0.36, "isotope": "73Ge", "quadrupole_coupling_size_MHz": 22.7, "highest_NQR_line_MHz": 3.74}}}, "structure": {"cell": {"a": 4.135, "c": 10.485}, "sites": [["Pu", "2a", 0, 0, 0], ["Rh", "2c", 0, 0.5, 0.25], ["Ir", "2d", 0, 0.5, 0.75], ["Ge", "4e", 0, 0, 0.376]], "relaxed_in": "r²SCAN", "starting_structure": "a calculated one from the Alexandria database"}, "ground_state": {"method": "r²SCAN", "program": "dft", "energy_above_hull_meV_per_atom": 0, "magnetic_order": "ferromagnetic", "kind_of_order_is_decided_in_this_method": false}, "notes_on_the_results": {"notes": ["In 10²¹ V/m², Vzz comes out as −3.77 (asymmetry 0.71) at Pu. That isn't given as a value, since the f shell may be partly filled, and this calculation can't be relied on for which of its orbitals are filled.", "By Löwdin's projections in the DFT code, Ir's d orbitals hold 8.04 electrons, and dxy + dx²−y² − (dxz + dyz)/2 − dz² is −0.08, with z along the axis of Vzz. These counts move charge from anions to cations, so they compare only between sites with like neighbours, and to about 0.03 electron. A positive imbalance makes Vzz more positive, but uneven p orbitals, which aren't counted, often outweigh it.", "The gradient at Ir is less sure than the known error says.", "At Rh and Ge, a coarser mesh of k-points may change the gradient by up to a quarter, or by 0.04 × 10²¹ V/m² where it is small.", "The remaining notes are on the crystal's structure and ground state.", "The magnetic order is undecided, since an order that lay near or below parallel spins in rougher runs has no final run on this structure."]}, "run_times": {"this_property": ["r²SCAN single point with electric field gradients (10 atoms, 2,304 k-points, spin-polarised): 5.5 min on 16 vCPUs (Intel Xeon).", "r²SCAN single point with electric field gradients on a coarser k-mesh as a check (10 atoms, 1,152 k-points, spin-polarised): 2.1 min on 16 vCPUs (Intel Xeon).", "r²SCAN single point (10 atoms, 480 k-points, spin-polarised): 75 s on 16 vCPUs (AMD EPYC).", "Together these used 2.4 vCPU-hours."]}}